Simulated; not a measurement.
{"series": "CH2CHCH2* → CH2CHCH* + H* on CoSi₂(111)", "what_changes": "the layer that covers the face", "about": "These values are gathered from the members' own records, and the series may have further members that aren't given here. A pair of members is compared in the methods that have both. The methods disagree on it if two put it in opposite orders, each by more than any stated margin, and it's otherwise too close to tell if one is within that margin. Signs are counted likewise. A percentage is null where the mean size is within the margin. Agreement between methods doesn't show that they're right.", "quantities": [{"quantity": "the top above the reactants, in eV", "methods_and_checks": ["Plane-wave PAW DFT. rev-vdW-DF2 made the structures and vibrations, from starts that learned potentials proposed, and r²SCAN+rVV10, optB88-vdW and RPBE are single points on those structures. optB88-vdW is close kin to rev-vdW-DF2, so their agreement shows little. RPBE has no dispersion, so it binds large fragments too weakly, to the slab and to each other. A star marks what is adsorbed. Energies are electronic, with no zero-point energy unless they say so. PET-MAD ran with D3 dispersion. A covered cell keeps its whole layer, and no barrier to getting through that is counted. Against 15 barriers of small molecules on Ru, Rh, Ir and NiAl, derived from measurements (three are those of functionals that match molecular beams, one of them RPBE), the mean absolute error was 0.41 eV (46% of the mean size) in rev-vdW-DF2, 0.50 (55%) in r²SCAN+rVV10, 0.35 (39%) in optB88-vdW and 0.16 (18%) in RPBE. On average rev-vdW-DF2 put the 7 from the gas 0.56 eV (77%) too low, the 5 splittings on the surface 0.29 eV (31%) too low and the 3 recombinations 0.28 eV (22%) too high. In rev-vdW-DF2, 29 differences between them of over 0.2 eV (0.87 on average) were 58% off, and 86% had the right sign. So rev-vdW-DF2 missed our pass mark (0.2 eV and 25%, with differences under 50% off and 85% right in sign). RPBE met it. Trends between faces are barely tested. No measured case had a halogen, a precursor or a large ligand, or was on Mo or a silicide. That check is of clean faces. Among spectators only two values were checked, water's binding among O on Ru and CO's barrier to burning among O on Rh (with 0.44 of a layer, against the measured 0.5), and the mean absolute error was 0.18 eV (20% of the mean size) in rev-vdW-DF2, 0.33 (37%) in r²SCAN+rVV10, 0.18 (21%) in optB88-vdW and 0.27 (30%) in RPBE. These are too few for a pass."], "members": [{"member": "none", "rev-vdW-DF2": 0.89, "r²SCAN+rVV10": 1.02, "optB88-vdW": 0.83, "RPBE": 0.72}, {"member": "Si*, 18 in the cell, or 16.1 a nm²", "note": "Its own record lists doubts.", "rev-vdW-DF2": 1.5, "r²SCAN+rVV10": 1.6, "optB88-vdW": 1.49, "RPBE": 1.46}], "agreement": {"margin": 0.05, "all methods but RPBE": {"on_each_member's_sign": {"agree": 2, "disagree": 0}, "on_each_pair's_order": {"agree": 1, "disagree": 0}}, "all methods": {"on_each_member's_sign": {"agree": 2, "disagree": 0}, "on_each_pair's_order": {"agree": 1, "disagree": 0}}, "r²SCAN+rVV10 against rev-vdW-DF2": {"on_each_member's_sign": {"agree": 2, "disagree": 0}, "on_each_pair's_order": {"agree": 1, "disagree": 0}, "mean_difference": 0.115, "mean_absolute_difference_as_percent_of_the_mean_size": 9.6, "mean_absolute_difference_in_changes_between_members_as_percent_of_their_mean_size": 4.9}, "optB88-vdW against rev-vdW-DF2": {"on_each_member's_sign": {"agree": 2, "disagree": 0}, "on_each_pair's_order": {"agree": 1, "disagree": 0}, "mean_difference": -0.035, "mean_absolute_difference_as_percent_of_the_mean_size": 2.9, "mean_absolute_difference_in_changes_between_members_as_percent_of_their_mean_size": 8.2}, "RPBE against rev-vdW-DF2": {"on_each_member's_sign": {"agree": 2, "disagree": 0}, "on_each_pair's_order": {"agree": 1, "disagree": 0}, "mean_difference": -0.105, "mean_absolute_difference_as_percent_of_the_mean_size": 8.8, "mean_absolute_difference_in_changes_between_members_as_percent_of_their_mean_size": 21.3}}}]}